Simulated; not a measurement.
{"formula": "CoCl2·2H2O", "space_group": "C2/m", "property": "relaxed structure and formation energy", "method": {"name": "r²SCAN+U+rVV10 (U = 2.3 eV on Co)", "program": "dft", "known_error": "On molecular and organic crystals with hydrogen in our tests, none with a Hubbard U, it put 14 formation energies 0.1 eV per atom below their measured enthalpies, and made volumes 5% too small, on average. Its competing phases and elements may have used any of our builds. Put on one zero, their energies agreed within 0.13 meV per atom in nine of ten, but about one magnetic run in fifty ended in another state."}, "notes": ["The hull is built from a list of measured and predicted phases of these elements, in the same method. Most of those were relaxed by a learned potential and then loosely by DFT, which in a few left the potential's cell as it was.", "The energies of the metals with a U, and of O₂, F₂ and Cl₂, each have a shift that is fitted to measured formation enthalpies.", "The formation energy leaves out zero-point energy, which matters with so much hydrogen.", "The formation energy is relative to Co's fitted energy, O₂'s fitted energy, H₂ molecules and Cl₂'s fitted energy.", "Our list of phases has no other structure of this formula, so none was compared.", "Its gap is called direct or indirect in the zone of the magnetic cell, which is twice as large as the crystal's primitive cell and folds its bands.", "In our tests on oxides, the gap in r²SCAN with a U missed measured ones by 0.5 eV on average, and was about as often too wide as too narrow.", "r²SCAN+U+rVV10 can choose the wrong magnetic order, or give one to a crystal that really has none."], "caution": "Some of these results are doubtful; see the notes after them.", "structure": {"cell": {"a": 7.231, "b": 8.457, "c": 3.51, "beta": 97.61}, "sites": [["Co", "2a", 0, 0, 0], ["O", "4g", 0, 0.2395, 0], ["H", "8j", 0.09, 0.3074, 0.1532], ["Cl", "4i", 0.2419, 0, 0.5619]], "relaxed_in": "r²SCAN+U+rVV10 (U = 2.3 eV on Co)", "before_relaxation": {"source": "a measured one from the Crystallography Open Database", "space_group": "C2/m", "cell": {"a": 7.207, "b": 8.498, "c": 3.564, "beta": 97.6}, "sites": [["Co", "2a", 0, 0, 0], ["O", "4g", 0, 0.2396, 0], ["H", "8j", 0.09, 0.309, 0.139], ["Cl", "4i", 0.2385, 0, 0.5616]]}}, "values": {"formation_energy_eV_per_atom": -1.095, "energy_above_hull_meV_per_atom": 2, "band_gap_eV": 3.42, "gap_is_direct": false, "least_direct_gap_eV": 3.49, "density_g_per_cm3": 2.59, "volume_Å3_per_atom": 11.82, "magnetic_order": "antiferromagnetic", "kind_of_order_is_decided_in_this_method": true, "net_moment_μB_per_formula_unit": 0.0, "dimensions_of_bonding": 1, "is_polar": false, "nearest_neighbours_Å": {"O–H": 0.97, "Co–O": 2.03, "H–Cl": 2.19}, "neighbours": {"Co": "2 O at 2.03 Å (180° apart) and 4 Cl (2 at 2.46 and 2 at 2.48 Å) [CoO₂Cl₄ octahedron]", "O": "2 H at 0.97 Å (108° apart) and 1 Co at 2.03 Å", "H": "1 O at 0.97 Å, facing 1 Cl at 2.19 Å (O–H···Cl 168°)", "Cl": "2 H at 2.19 Å (bonded to other atoms) and 2 Co at 2.46 and 2.48 Å (Co–Cl–Co 91°)"}, "shortest_distances_of_other_pairs_Å": {"Co–Co": 3.51}, "lowest_mixture_of_other_formulas": [{"formula": "CoCl2·4H2O", "space_group": "P2_1/c", "share_of_atoms": 0.556, "formation_energy_eV_per_atom": -1.101, "structure_is_from": "the Materials Project"}, {"formula": "CoCl2·H2O", "space_group": "Pnma", "share_of_atoms": 0.444, "formation_energy_eV_per_atom": -1.091}], "energy_above_that_mixture_meV_per_atom": 2}, "measured": ["Measured at 5 K: a = 7.207 Å, b = 8.498 Å, c = 3.564 Å and β = 97.60° (Morosin, The Journal of Chemical Physics, 1966; COD 9009873). The relaxed volume is 1.7% smaller. In the measured cell, the relaxed fractional coordinates put every atom within 0.06 Å of its measured place.", "The measured magnetic order is antiferromagnetic, at low temperature (quoted by Barton et al., arXiv:1304.5000, 2013).", "The measured ordered moment of its Co atoms is about 3.3 μB, in a ferrimagnetic phase that a magnetic field induces, by neutron diffraction, on a single crystal (Cox et al., Journal of Applied Physics, 1966).", "The measured Néel temperature is 17.2 K (quoted by Hansen et al., Nature Communications, 2022).", "The measured direction of the moments is along the 8.5 Å axis (quoted by Hansen et al., Nature Communications, 2022).", "A real order can be non-collinear, or repeat over a longer distance than any of the few arrangements that are calculated.", "An ordered moment that is measured by neutrons includes the orbital part, and in an antiferromagnet is lowered by zero-point fluctuations of the spins, while a calculated one is the spin within a sphere.", "Measured: density 2.477 g/cm³ (298 K).", "Measured: density 2.477 g/cm³ (monoclinic).", "Measured: formation enthalpy -220.6 kcal/mol for CoCl2(H2O)2 (298.15 K).", "Measured: saturation moment per atom 0.3333 μB (in a saturating field, 4 K, magnetization).", "Measured: volume 12.24 Å³/atom (298 K, diffraction)."], "notes_on_the_results": {"notes": ["DFT reaches this structure both by itself and after a learned potential has taken the relaxation's first steps. Its relaxation looked for no distortion of lower symmetry, except any that an order of spins or orbitals brings. A separate calculation of its harmonic phonons, in the same method, gave an imaginary mode. That may mean that the crystal would distort at 0 K, but in a metal or a magnet it can also be only an error of that calculation. These values are for the structure as given.", "Through its 2 O and 4 Cl, Co shares edges with 2 Co.", "The strongest bonds, judged by their lengths, form chains, and the shortest contact between those is H–Cl at 2.19 Å. Between atoms other than H it is O–Cl at 3.15 Å.", "Occupations of the d shells' natural orbitals, out of 1 for each spin, with U = 2.3 eV on Co: Co, majority 1.00 × 4, 0.99 and minority 0.99 × 2, 0.13, 0.11, 0.04.", "The electrons with a U may settle in several states, and this is the lowest that a search found in this cell."]}, "run_times": {"relaxation_and_ground_state": ["r²SCAN+U+rVV10 single point, 19 runs: from 5 s (9 atoms, 72 k-points, light settings) to 22 s (9 atoms, 96 k-points, spin-polarised) on 4 vCPUs (AMD EPYC), summing to 3.5 min.", "r²SCAN+U+rVV10 single point, 4 runs (spin-polarised, light settings): from 7 s to 10 s (both of those: 18 atoms, 40 k-points) on 16 vCPUs, summing to 33 s.", "r²SCAN+U+rVV10 search for the lowest filling of the orbitals, 4 runs (spin-polarised, light settings): from 18 s (18 atoms, 12 k-points) to 1.7 min (9 atoms, 30 k-points) on 4 vCPUs (AMD EPYC), summing to 4.0 min.", "r²SCAN+U+rVV10 relaxation, 6 runs (spin-polarised): from 6 s (9 atoms, 60 k-points, 2 steps) to 17 s (18 atoms, 192 k-points, 2 steps) on 16 vCPUs (AMD EPYC), summing to 68 s.", "r²SCAN+U+rVV10 single point with band energies, 2 runs (18 atoms, 192 k-points, spin-polarised): 12 s (bands at 40 k-points) and 15 s (bands at 117 k-points) on 16 vCPUs (AMD EPYC).", "Together these used 64 vCPU-minutes."]}}